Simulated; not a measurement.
{"film": "Mo", "face": "Mo(110)", "precursor": "Mo(CO)6", "co_reactants": ["HI", "H2"], "about": "A calculated cycle of thermal atomic layer deposition (ALD), in growth on one face of the film itself, so it says nothing of nucleation on another material. Its values are calculated, and use a measurement only where they say so. The precursor and the process may never have been tried, and volatility wasn't calculated. * marks an adsorbed species, (g) a gas and (s) a solid. Formulas show which atoms are joined, and no multiple bonds.", "caveat": "In rev-vdW-DF2's tests of this slab with Cl, CO and an adatom, a finer k-mesh than the energies' moved an energy of adsorption by up to 0.03 eV (1.5%), a wider cell (where the site was the same) by 0.02 eV (0.8%), and more held layers by 0.02 eV (0.9%), where the percentages are of those energies' mean size.", "series": ["Thermal ALD on Mo(110) with HI and then H2, in which the metal's precursor changes", "Thermal ALD on Mo(110) from Mo(CO)6, in which the co-reactant changes", "Thermal ALD from Mo(CO)6 and HI and then H2, in which the film or its face changes"], "conditions": "Mo(CO)6 at 10 Pa for 2 s, then HI at 100 Pa for 10 s, then H2 at 100 Pa for 10 s, each followed by 5 s in vacuum.", "method": {"slab": "The slab was cut from the crystal at rev-vdW-DF2's lattice (a = 3.149 Å), and is 6.7 Å thick, with its lowest 50% of atoms held.", "dft": "Plane-wave PAW DFT in our DFT code. Each adsorbed fragment and each step was calculated alone on a slab about 11 to 14 Å wide. Learned potentials proposed poses and paths, and rev-vdW-DF2 gave the structures and the adsorbates' harmonic vibrations. r²SCAN+rVV10, optB88-vdW and RPBE are single points on those. optB88-vdW is close kin to rev-vdW-DF2, so their agreement shows little. RPBE has no dispersion, and can leave a molecule unbound on those structures, which acts as a false barrier to its landing, so its kinetics means little for bulky precursors.", "network": "The steps were listed by rule: the loss of each ligand, the scissions of small fragments, chosen transfers of H and of ligands, and the ways to volatile products. A step outside that list may be faster. A metal complex or silane that any of our cycles doses is taken only in the pose in which it lands, even where a step makes it on the face. Some have a form that is lower by 0.2 to about 2 eV, so such a step can be far too slow. No step here joins C* to C2*, which can matter. ", "rates": "Harmonic transition-state theory, on the adsorbates' own modes less a saddle's lowest, with those under 50 cm⁻¹ raised to that, and ideal gases with their full entropy. There's no tunnelling, and equivalent paths count once. Diffusion and a molecule's landing in its adsorbed state are assumed to have no barrier. An atom joins or leaves a solid, with no barrier, as a bare adatom. On a flat face a lone one usually lies well above the solid, so the last ligand may leave more easily at a real step or island. A metal atom can also do so with one of the face's O, as at a kink, and in a further run with one halogen. Either can give etching, which may or may not be real. Where DFT's layers of a compound film's own elements, or of Al or Zn, gather into islands, atoms also pass straight between those and the solids, which can speed etching as well as growth, though a step's values are a lone adatom's. Other atoms first have to leave theirs.", "simulation": "Our own mean-field rate equations, with 15 sites a nm² and nothing fitted to measurements, ran from the clean face for up to 100 cycles. Residues can go on building up for thousands, so even a growth that isn't marked as still changing may later fall, or stop. By-products never return, one with a metal, Si or B but no C or H leaves no faster than its vapour pressure in that functional allows (where it isn't also a reactant, and the calculated solids and 100 Pa of O2 can make it up; RPBE's is often many powers of ten above the others', and can give false etching), and the face keeps its structure. In a cycle, residues stay on top and block the face, and a solid that their chemical potentials favour is only noted. The precursor was also run by itself, on the steps that all its cycles on this face share, and once more with its metal's carbides, nitrides, oxides and phosphides free to grow and one atomic layer of the film within reach. Any carbon of its own can also become graphite, with no barrier, in a third such run, and in no other. In those three its own O, and its N except on a nitride, are crowded as its other fragments are. No other solid has a surface of its own, so the model can miss the growth of an oxide that ends a real window. The cycles ended sooner only where they repeated exactly, or were very slow to integrate. Any others are marked as still changing if their deposit varied by over 5% plus 0.005 atoms a nm² in the last 30, unless they swing. A swing's mean can depend on the time steps. Bare foreign adatoms that are under 1e-20 a site name no solid, unless the face also holds islands of them, or bare carbon chains. A gas whose solids weren't calculated is assumed to have another halide's vapour pressure: MoOI4 takes MoOBr4's. In rev-vdW-DF2 at 300 °C, 37 pairs of one metal's like chlorides, bromides and iodides, of which at least one was under 100 Pa, differed by a mean 0.8 powers of ten (6% of the free energy of vaporisation), and Mo's and Rh's fluorides by up to 4.", "crowding": "A fragment's binding weakens as in DFT's layers of it, or of one with the same two or more atoms other than H, and steeply beyond the densest, which a small cell can make too sharp for a large ligand. Any other, and NH3, is raised by the layer's spreading pressure times its van der Waals footprint, and if it's volatile by at most its binding. Any attraction in DFT's layers is left out, unless single atoms gather into islands. A gas with a calculated vapour pressure counts as volatile above 1e-4 Pa, a sharp switch that can itself start or stop the growth. Only this cycle's own layers lend their curves, so another cycle on this face may crowd the same fragment differently. A molecule that may lie on top of the layer takes almost no room, so one that evaporates slowly can pile up past a layer. A metal complex's saddle is raised as its reactants are, and any other by the mean of its two sides. There are no hydrogen bonds between unlike species, so NH3 and H2O are hindered too much. In 5678 of our rev-vdW-DF2 calculations of a fragment or a saddle in a layer of another, made after this rule was chosen, the mean rise was 0.52 eV, and 0.80 eV by this rule, whose mean error was 0.50 eV (77% of the rises' mean size). 40% of those layers were of O, CO, Cl or F, and 75% on pure metals. A full layer can jam, since a step's products need their whole size in it, which can give a false lack of growth. Growth can be very sensitive to those sizes: making one residue 7% smaller cut one cycle's a hundredfold, and giving fragments that differ only in H their own sizes, in place of one, moved some onsets by over 200 K, in several functionals alike. The model also assumes that H crowds only H, that bare metal atoms crowd only each other, that a co-reactant's own O, N, halogen, Si, B, Al or Zn species crowd only each other (but for O beside a halide or oxide precursor), and that all the rest crowd each other. In DFT's layers those groups do crowd each other. The assumption stands in for a real layer's defects and for reactions on top of it, so the groups' amounts can add up to more than a real face holds. One further run has a single group."}, "checks_against_measurements": ["This model missed our pass mark against published processes (70% of each outcome right, and temperatures within 50 K, better than guessing their median and 75% in order). So did an earlier version, whose cases guided its changes. It ran at its own doses, on flat faces, and is fitted to no case, but wasn't built blind to any. Growth counted, self-limited or not, at any temperature that the paper tried, unless one foreign solid stayed favoured. The figures are rev-vdW-DF2's. Its new cases are too few for a pass. Of 6 processes that grew the metal, it grew it in 3, but all of those are just old cases with one more dose. In 6 that grew an oxide or a nitride, it grew no metal, but nothing else either. For 7 precursors, its temperatures of decomposition were a mean 219 K from the published ones (42% of the absolute temperature; +162 K with its sign), or 120 K (23%; +40 K) if their carbon can become graphite, against 85 K for guessing their median. Many of the published ones are only upper bounds, and one is disputed. On the old cases, which are no test of the changes, it grew the metal in 19 of the 24 that did (RPBE in 4, and rev-vdW-DF2 in 2 if every adsorbate crowds every other), and wrongly in 3 of the 11 that didn't. It was off by 78 K (16%; +58 K) in 18 lowest reported temperatures of growth, against 47 K for guessing, and by 267 K (50%; +255 K) in 8 of decomposition, or 126 K (24%; +37 K) with graphite, against 86 K. Temperatures outside 50 to 650 °C count as those ends, and without graphite 9 of the 15 precursors didn't decompose below 650 °C. Most of the processes that grew the metal burn the ligands of Ru, Rh or Ir, and none confirms the model's growth from a chloride, or of a silicide or an aluminide.", "Against the tabulated enthalpies of 26 whole reactions of 12 precursors (halides, carbonyls and RuO₄), for each molecule of precursor, the mean absolute error was 1.57 eV (47% of the mean size) in rev-vdW-DF2, 1.59 (47%) in r²SCAN+rVV10, 1.94 (57%) in optB88-vdW and 1.76 (52%) in RPBE. Every one was too far uphill in every method, so the methods' spread doesn't show this error. VASP repeated three of them in all but RPBE, and was a further 0.05 to 0.36 eV uphill (2% to 13% of the error). In rev-vdW-DF2, 93 differences between them of over 0.3 eV (5.1 on average) were 15% off, and 95% had the right sign. So rev-vdW-DF2 missed our pass mark (0.5 eV and 15%). For 3 that burn two precursors' ligands, the mean absolute error was 5.53 eV (8.9% of the mean size) in rev-vdW-DF2, 4.46 (7.1%) in r²SCAN+rVV10, 5.67 (9.1%) in optB88-vdW and 4.88 (7.8%) in RPBE. So rev-vdW-DF2 missed our pass mark (the same).", "Against 15 barriers of small molecules on Ru, Rh, Ir and NiAl, derived from measurements (three are those of functionals that match molecular beams, one of them RPBE), the mean absolute error was 0.41 eV (46% of the mean size) in rev-vdW-DF2, 0.50 (55%) in r²SCAN+rVV10, 0.35 (39%) in optB88-vdW and 0.16 (18%) in RPBE. On average rev-vdW-DF2 put the 7 from the gas 0.56 eV (77%) too low, the 5 splittings on the surface 0.29 eV (31%) too low and the 3 recombinations 0.28 eV (22%) too high. In rev-vdW-DF2, 29 differences between them of over 0.2 eV (0.87 on average) were 58% off, and 86% had the right sign. So rev-vdW-DF2 missed our pass mark (0.2 eV and 25%, with differences under 50% off and 85% right in sign). RPBE met it. Trends between faces are barely tested. No measured case had a halogen, a precursor or a large ligand, or was on Mo or a silicide.", "Against 9 binding energies of H, O and small molecules on Ru, Rh and Ir, derived from measurements, the mean absolute error was 0.33 eV (29% of the mean size) in rev-vdW-DF2, 0.49 (43%) in r²SCAN+rVV10, 0.33 (29%) in optB88-vdW and 0.29 (25%) in RPBE. In rev-vdW-DF2, all of them were too strong. RPBE's error is mostly that of NH₃ and two alkanes, which it binds too weakly or not at all. In rev-vdW-DF2, 7 differences between them of over 0.2 eV (0.61 on average) were 25% off, and 100% had the right sign. So rev-vdW-DF2 missed our pass mark (0.2 eV and 25%, with differences under 50% off and 85% right in sign). Trends between faces are barely tested. No measured case had a halogen, a precursor or a large ligand, or was on Mo or a compound."], "this_network": {"fragments": 55, "steps": {"with a saddle": 77, "with an estimated top": 2, "dropped, since a fragment of theirs falls apart by itself": 4}, "layers": 11}, "how_steps_are_given": "Each functional's list is the reaction energy and the barrier (electronic, in eV), and log10 of the rate constant per second at 200, 300 and 400 °C. All are for the bare face, and count from reactants that lie apart, so crowding changes them. A rate is the constant times each reactant's coverage, and a landing's is for one site at its dose's pressure. The bonds and the prefactor are rev-vdW-DF2's, and the prefactor goes with the electronic barrier at 300 °C. The lists of fastest steps rank only scissions, chosen transfers and desorption, and not additions or most other reverse steps, which may be faster.", "cycle": {"simulation": "rev-vdW-DF2's at 150 °C", "outcome": "unlimited growth, with solid C favoured", "its last cycle's balance for each Mo atom, to two figures, without traces but with side reactions, which an endless supply of gas can make huge": "Mo(CO)6(g) + 0.051 HI(g) → Mo(s) + 6 CO(g)", "route": "One closed route along that cycle's net flows, for one unit of Mo. Others run beside it, so its net reaction needn't be the balance. On balance this route takes up no HI and H2.", "net": {"reaction": "Mo(CO)6(g) → Mo(s) + 6 CO(g)", "electronic energy, and free energy at 200, 300 and 400 °C with each gas at 1 bar, in eV": {"rev-vdW-DF2": [5.08, 1.32, 0.61, -0.1], "r²SCAN+rVV10": [5.26, 1.5, 0.79, 0.09], "optB88-vdW": [5.06, 1.31, 0.59, -0.11], "RPBE": [4.55, 0.79, 0.07, -0.63]}, "agreement": "The functionals agree on the sign at 300 °C, where they differ by up to 0.72 eV, or 140% of its mean size.", "by_other_methods": {"about": "Enthalpy at 298 K, partly from measurement. The gases and the solid's free atoms are in each method, in Gaussians, with rev-vdW-DF2's vibrations. The atoms condense by their elements' measured enthalpies of sublimation (CRC Handbook, 2000), and a compound forms from its elements in rev-vdW-DF2. It has no spin–orbit coupling, whose lowering of a heavy atom would put deposition further downhill. No rate or simulation uses it. Against the tabulated enthalpies of 12 reductions of gaseous halides and oxides by H₂, the mean absolute error was 0.46 eV (20% of the mean size) in ωB97M-V, 0.55 (23%) in ωB97M(2) and 0.35 (15%) in CCSD(T). So ωB97M-V missed our pass mark (0.5 eV and 15%). On the 26 reactions by which the slabs' methods were checked, the mean absolute error was 0.72 eV (21% of the mean size) in ωB97M-V, 0.85 (25%) in ωB97M(2) and 0.32 (9.4%) in CCSD(T). On the 3 that burn ligands, the mean absolute error was 1.68 eV (2.7% of the mean size) in ωB97M-V, 1.68 (2.7%) in ωB97M(2) and 0.32 (2.1%) in CCSD(T) (on the 1 that gave a value). No scored case had Rh or Ir.", "enthalpy_at_25_°C_eV": {"CCSD(T)": 2.57, "ωB97M-V": 2.15, "ωB97M(2)": 3.05}}}, "doses": [{"dose": "Mo(CO)6", "sum": "Mo(CO)6(g) → Mo(s) + 6 CO(g)", "steps": [{"step": "Mo(CO)6(g) → Mo(CO)6*", "rev-vdW-DF2": [-4.69, 0.0, 3.7, 3.7, 3.6], "r²SCAN+rVV10": [-5.26, 0.0, 3.7, 3.7, 3.6], "optB88-vdW": [-4.4, 0.0, 3.7, 3.7, 3.6], "RPBE": [-2.05, 0.0, 3.7, 3.7, 3.6]}, {"step": "Mo(CO)6* → Mo(CO)5* + CO*", "rev-vdW-DF2": [-1.43, 0.08, 11.8, 12.0, 12.1], "r²SCAN+rVV10": [-1.57, 0.11, 11.6, 11.8, 11.9], "optB88-vdW": [-1.34, 0.03, 12.4, 12.5, 12.5], "RPBE": [-1.26, 0.0, 13.0, 13.1, 13.1], "bonds_at_the_saddle": "Mo–C 2.73 Å", "log10_prefactor": 12.7}, {"step": "Mo(CO)5* → Mo(CO)4* + CO*", "rev-vdW-DF2": [-0.79, 0.39, 8.1, 8.9, 9.4], "r²SCAN+rVV10": [-1.03, 0.36, 8.5, 9.2, 9.7], "optB88-vdW": [-0.76, 0.36, 8.4, 9.1, 9.6], "RPBE": [-0.68, 0.33, 8.8, 9.5, 9.9], "bonds_at_the_saddle": "Mo–C 3.11 Å", "log10_prefactor": 12.3}, {"step": "Mo(CO)4* → Mo(CO)3* + CO*", "rev-vdW-DF2": [0.22, 0.37, 8.9, 9.6, 10.1], "r²SCAN+rVV10": [0.22, 0.4, 8.6, 9.3, 9.9], "optB88-vdW": [0.22, 0.32, 9.4, 10.0, 10.5], "RPBE": [0.12, 0.19, 10.8, 11.2, 11.4], "bonds_at_the_saddle": "Mo–C 3.47 Å", "log10_prefactor": 12.9}, {"step": "Mo(CO)3* → Mo(CO)2* + CO*", "rev-vdW-DF2": [0.35, 0.42, 8.8, 9.6, 10.2], "r²SCAN+rVV10": [0.37, 0.45, 8.4, 9.3, 9.9], "optB88-vdW": [0.32, 0.38, 9.2, 9.9, 10.4], "RPBE": [0.21, 0.29, 10.2, 10.7, 11.1], "bonds_at_the_saddle": "Mo–C 2.82 Å", "log10_prefactor": 13.3}, {"step": "Mo(CO)2* → Mo(CO)* + CO*", "rev-vdW-DF2": [0.5, 0.5, 8.6, 9.3, 9.9], "r²SCAN+rVV10": [0.55, 0.55, 8.2, 9.3, 9.9], "optB88-vdW": [0.44, 0.44, 9.0, 9.7, 10.2], "RPBE": [0.39, 0.39, 8.8, 9.6, 10.1], "bonds_at_the_saddle": "Mo–C 3.05 Å", "log10_prefactor": 13.7}, {"step": "Mo(CO)* → Mo* + CO*", "rev-vdW-DF2": [0.2, 0.2, 11.1, 11.5, 11.8], "r²SCAN+rVV10": [0.17, 0.2, 10.9, 11.4, 11.7], "optB88-vdW": [0.16, 0.16, 11.9, 12.1, 12.3], "RPBE": [0.12, 0.12, 12.6, 12.9, 13.1], "bonds_at_the_saddle": "Mo–C 2.77 Å", "log10_prefactor": 13.3}, {"step": "CO* → CO(g)", "times": "6", "rev-vdW-DF2": [1.97, 1.97, -4.7, -1.1, 1.4], "r²SCAN+rVV10": [2.17, 2.17, -6.7, -2.8, -0.1], "optB88-vdW": [1.91, 1.91, -4.0, -0.5, 1.8], "RPBE": [1.45, 1.45, 0.9, 3.5, 5.3], "log10_prefactor": 16.2}, {"step": "Mo* → Mo(s)", "reaction_energy_eV": {"rev-vdW-DF2": -1.12, "r²SCAN+rVV10": -1.18, "optB88-vdW": -1.03, "RPBE": -0.99}}]}]}, "competing_reactions": {"fastest_steps_of_each_reactant_and_ligand": {"Mo(CO)6*": [{"step": "Mo(CO)6* → Mo(CO)5* + CO*", "values": "as above"}, {"step": "Mo(CO)6* → Mo(CO)6(g)", "rev-vdW-DF2": [4.69, 4.69, -30.9, -22.1, -16.0], "r²SCAN+rVV10": [5.26, 5.26, -37.0, -27.2, -20.3], "optB88-vdW": [4.4, 4.4, -27.9, -19.6, -13.8], "RPBE": [2.05, 2.05, -2.9, 1.0, 3.8], "log10_prefactor": 19.1}], "HI*": [{"step": "HI* → H* + I*", "rev-vdW-DF2": [-2.44, 0.02, 12.4, 12.4, 12.4], "r²SCAN+rVV10": [-2.66, 0.01, 12.4, 12.4, 12.4], "optB88-vdW": [-2.44, 0.03, 12.3, 12.3, 12.3], "RPBE": [-2.37, 0.04, 12.1, 12.1, 12.2], "bonds_at_the_saddle": "I–H 1.74 Å", "log10_prefactor": 12.5}, {"step": "HI* + O* → OH* + I*", "rev-vdW-DF2": [-1.33, 0.1, 11.8, 11.9, 12.1], "r²SCAN+rVV10": [-1.49, 0.1, 11.8, 12.0, 12.1], "optB88-vdW": [-1.32, 0.12, 11.6, 11.8, 11.9], "RPBE": [-1.26, 0.18, 10.9, 11.2, 11.4], "bonds_at_the_saddle": "I–H 1.75 Å, H–O 1.74 Å", "log10_prefactor": 12.8}, {"step": "HI* → HI(g)", "rev-vdW-DF2": [0.91, 0.91, 5.8, 7.4, 8.5], "r²SCAN+rVV10": [1.01, 1.01, 4.8, 6.6, 7.8], "optB88-vdW": [0.89, 0.89, 6.1, 7.6, 8.7], "RPBE": [0.32, 0.32, 12.2, 12.6, 12.9], "log10_prefactor": 15.4}], "H2*": [{"step": "H2* → 2 H*", "rev-vdW-DF2": [-1.01, 0.07, 12.9, 12.9, 13.0], "r²SCAN+rVV10": [-1.13, 0.05, 13.0, 13.1, 13.1], "optB88-vdW": [-0.99, 0.09, 12.7, 12.8, 12.8], "RPBE": [-0.95, 0.07, 12.9, 12.9, 12.9], "bonds_at_the_saddle": "H–H 1.02 Å", "log10_prefactor": 13.5}, {"step": "H2* → H2(g)", "rev-vdW-DF2": [0.4, 0.4, 10.5, 11.1, 11.6], "r²SCAN+rVV10": [0.49, 0.49, 9.5, 10.3, 10.9], "optB88-vdW": [0.35, 0.35, 11.0, 11.6, 11.9], "RPBE": [0.21, 0.21, 12.6, 12.8, 13.0], "log10_prefactor": 14.7}], "CO*": [{"step": "CO* → C* + O*", "rev-vdW-DF2": [-1.73, 0.83, 3.9, 5.4, 6.4], "r²SCAN+rVV10": [-1.88, 0.9, 3.1, 4.7, 5.8], "optB88-vdW": [-1.71, 0.82, 4.0, 5.4, 6.4], "RPBE": [-1.4, 1.03, 1.8, 3.6, 4.9], "bonds_at_the_saddle": "C–O 1.88 Å", "log10_prefactor": 12.7}, {"step": "CO* → CO(g)", "values": "as above"}]}, "the_precursor_alone": {"about": "One dose and purge of the precursor on the clean face at 400 °C, in rev-vdW-DF2's simulation.", "gases_given_off_less_taken_up_per_nm2": {"CO(g)": 100000, "Mo(CO)6(g)": -17000, "CO2(g)": 0.017}, "left_on_each_nm2": {"O*": 7.1, "C2*": 3.3, "C*": 0.6}, "one_of_its_routes": "Mo(CO)6(g) → Mo(s) + 6 CO(g)", "steps": [{"step": "Mo(CO)6(g) → Mo(CO)6*", "values": "as above"}, {"step": "Mo(CO)6* → Mo(CO)5* + CO*", "values": "as above"}, {"step": "Mo(CO)5* → Mo(CO)4* + CO*", "values": "as above"}, {"step": "Mo(CO)4* → Mo(CO)3* + CO*", "values": "as above"}, {"step": "Mo(CO)3* → Mo(CO)2* + CO*", "values": "as above"}, {"step": "Mo(CO)2* → Mo(CO)* + CO*", "values": "as above"}, {"step": "Mo(CO)* → Mo* + CO*", "values": "as above"}, {"step": "CO* → CO(g)", "times": "6", "values": "as above"}, {"step": "Mo* → Mo(s)", "values": "as above"}]}, "by_thermodynamics": {"about": "Each reactant's most favourable overall reaction by itself or with the film, whatever its rate, among the calculated solids and this network's gases, by rev-vdW-DF2's free energy at 300 °C.", "Mo(CO)6": {"reaction": "14 Mo(s) + Mo(CO)6(g) → 6 Mo2C(s) + 3 MoO2(s)", "electronic energy, and free energy at 200, 300 and 400 °C with each gas at 1 bar, in eV": {"rev-vdW-DF2": [-12.88, -11.18, -10.78, -10.4], "r²SCAN+rVV10": [-13.41, -11.72, -11.31, -10.93], "optB88-vdW": [-13.02, -11.33, -10.93, -10.54], "RPBE": [-7.84, -6.15, -5.75, -5.36]}, "agreement": "The functionals agree on the sign at 300 °C, where they differ by up to 5.56 eV, or 57% of its mean size."}, "HI": {"reaction": "1/2 Mo(s) + HI(g) → 1/2 MoI2(s) + 1/2 H2(g)", "electronic energy, and free energy at 200, 300 and 400 °C with each gas at 1 bar, in eV": {"rev-vdW-DF2": [-0.92, -0.44, -0.35, -0.26], "r²SCAN+rVV10": [-1.01, -0.53, -0.44, -0.35], "optB88-vdW": [-1.03, -0.55, -0.46, -0.37], "RPBE": [-0.55, -0.06, 0.03, 0.12]}, "agreement": "The functionals disagree on the sign at 300 °C, where they differ by up to 0.49 eV, or 153% of its mean size."}, "H2": "none"}, "decomposition_in_the_gas": {"method": "Single points in Gaussian bases in our DFT code, on PBE0-D3(BJ) structures, for the single steps that a search with the learned potential OrbMol-v2 found likeliest. Saddles have transition-state theory's rates, and bonds that break without one a ceiling, from rejoining at every collision. The rates are for 10 Pa of the vapour in 100 Pa of N2, and are forward ones alone, so less is lost where the products rejoin. Surfaces, chains and routes of several steps aren't counted, and can be far faster. Against 5 measured rates of silanes' and aluminium alkyls' eliminations at high pressure, the rates were off by a mean factor of 18.1 in ωB97M-V, 19.8 in PBE0-D3(BJ) and 86.0 in r²SCAN-D4. As free-energy barriers, in ωB97M-V, 8 differences between them of over 0.2 eV (0.68 on average) were 29% off, and 100% had the right sign. So ωB97M-V missed our pass mark (tenfold, with differences under 50% off and 85% right in sign). No transition metal's rate was checked, nor the slowing at low pressure. These rates aren't in the simulation.", "Mo(CO)6": {"fastest_at_400_°C": "Mo(CO)6 → Mo(CO)5 + CO", "log10 of a ceiling on the calculated channels' forward rate per second at 200, 300 and 400 °C": {"ωB97M-V": [1.6, 4.4, 5.6], "PBE0-D3(BJ)": [0.0, 3.2, 5.1], "r²SCAN-D4": [0.0, 3.2, 5.1], "ωB97M(2)": [0.3, 3.5, 5.2], "CCSD(T)": [1.2, 4.1, 5.5]}}, "HI": {"fastest_at_400_°C": "HI → H + I", "log10 of a ceiling on the calculated channels' forward rate per second at 200, 300 and 400 °C": {"ωB97M-V": [-24.1, -18.8, -15.0], "PBE0-D3(BJ)": [-24.3, -18.9, -15.1], "r²SCAN-D4": [-24.6, -19.2, -15.3], "ωB97M(2)": [-24.9, -19.4, -15.6], "CCSD(T)": [-25.1, -19.6, -15.7]}}, "H2": {"fastest_at_400_°C": "H2 → 2 H", "log10 of a ceiling on the calculated channels' forward rate per second at 200, 300 and 400 °C": {"ωB97M-V": [-39.8, -31.6, -25.8], "PBE0-D3(BJ)": [-38.0, -30.1, -24.5], "r²SCAN-D4": [-39.4, -31.3, -25.6], "ωB97M(2)": [-39.8, -31.6, -25.8], "CCSD(T)": [-40.2, -31.9, -26.1]}}}}, "simulated_growth": {"about": "Simulated every 25 °C. Growth is the metal's atoms a nm² in the last cycle, and counts from 0.15. It's unlimited, as in chemical vapour deposition, if it's over 30 or if a dose of the precursor by itself still deposits over a quarter as much after 200 to 1,900 s of it, on the shared steps, which lack any traps or routes that this cycle's add. That deposit may then still be changing, by tenfold or more. What one reactant deposits otherwise is named at about that share, and etching is a net loss of the metal. Such rates assume an endless supply of gas. Self-limited growth needn't be saturated, since the cycle may clear the residues that stop a reactant by itself. A window is where growth is self-limited, the metal's share of the deposit is within 9 at.% of the film's, the precursor doesn't go on depositing with its residues, and no foreign solid is named. One is named only if it's favoured at the end of every dose (in unlimited growth, of the precursor's), among the elements and the incomplete set of compounds, nearly all binary, that were calculated. The face also has to hold over one atom a nm² of each of its foreign elements, even if only in whole ligands, so a solid may be favoured within a window too. Of several, the one that gains most for each of its atoms is named, though another may be more stable. All four functionals put every checked deposition from a halide, a carbonyl or RuO4 too far uphill, by about half of its enthalpy's mean size, so a lack of growth, or etching, may be false even where they agree.", "doubt": "The precursor's carbon has no sink in the model's main runs, so any that stays shuts the face, and limits the growth by assumption. A lack of deposition by the precursor alone, or a window's upper end, is therefore no sign that it's stable. In the other limit, if its carbon can also become graphite with no barrier, which may be too easy, the precursor alone first goes on depositing at 125 °C in rev-vdW-DF2. Only bare C atoms and chains become graphite, so any other fragments can jam the face, and delay that by over 100 K.", "rev-vdW-DF2": {"°C": [100, 150, 200, 250, 300, 350, 400], "Mo in a cycle": [0.047, 0.81, 47, 860, 6900, 7100, 4000], "Mo from the precursor alone, with no sink for its carbon": [0.036, 1.8, 47, 840, 240, 1100, 2200], "the same if its residues can form solids": [0.04, 1.9, 55, 1000, 10000, 270, 140], "Mo from the precursor alone, if its residues can form solids, and its carbon graphite, with no barrier": [0.04, 1.9, 55, 1000, 10000, 270, 140], "still_changing_in_the_last_cycle": "125, 300 and 550 to 625 °C", "earlier_cycles_that_did_grow_where_the_last_doesn't,_if_ten_or_more": {"125 °C": 88}, "C left in broken ligands by its first dose": [0, 0.16, 3.0, 4.6, 4.6, 4.5, 7.1], "at_125_°C_where_the_cycles_give_no_growth": {"left_on_each_nm2": {"H*": 12, "I*": 7.2, "O*": 6.8, "C2*": 3.4}, "most_limiting_step": "CO* → CO(g), in the dose and purge of Mo(CO)6. Its barrier on the bare face is 1.97 eV. Made ten times faster both ways, it raises the growth a few cycles later from 0.11 to 0.44, the most of 6 tried that pile up no residue. Over the last 20 of 200 more cycles the mean growth is 0.27 with that haste, and 0.051 without."}}, "r²SCAN+rVV10": {"°C": [100, 150, 200, 250, 300, 350, 400], "Mo in a cycle": [0, 0.014, 1.7, 65, 960, 6300, 7200], "Mo from the precursor alone, with no sink for its carbon": [0, 0.18, 5.0, 79, 850, 210, 1100], "the same if its residues can form solids": [0, 0.18, 5.0, 94, 1300, 9800, 1600], "Mo from the precursor alone, if its residues can form solids, and its carbon graphite, with no barrier": [0, 0.18, 5.0, 94, 1300, 9800, 1600], "still_changing_in_the_last_cycle": "250 to 275, 350 to 400 and 625 to 650 °C", "earlier_cycles_that_did_grow_where_the_last_doesn't,_if_ten_or_more": {"150 °C": 19, "175 °C": 12}, "C left in broken ligands by its first dose": [0, 0.096, 0.3, 2.7, 4.6, 4.5, 4.4], "at_175_°C_where_the_cycles_give_no_growth": {"left_on_each_nm2": {"H*": 13, "I*": 7.2, "O*": 7.1, "C2*": 3.5}, "most_limiting_step": "CO* → CO(g), in the dose and purge of Mo(CO)6. Its barrier on the bare face is 2.17 eV. Made ten times faster both ways, it raises the growth a few cycles later from 0.13 to 0.38, the most of 8 tried that pile up no residue. Over the last 20 of 200 more cycles the mean growth is 0.47 with that haste, and 0.13 without."}}, "optB88-vdW": {"°C": [100, 150, 200, 250, 300, 350, 400], "Mo in a cycle": [0.12, 5.8, 170, 2800, 9300, 5800, 5600], "Mo from the precursor alone, with no sink for its carbon": [0.1, 6.4, 170, 2700, 240, 1300, 2600], "Mo from the precursor alone, if its residues can form solids, and its carbon graphite, with no barrier": [0.1, 6.8, 180, 3000, 100, 32, 11], "still_changing_in_the_last_cycle": "550 to 625 °C", "C left in broken ligands by its first dose": [0, 0.42, 4.6, 4.6, 4.5, 7.0, 7.1], "at_100_°C_where_the_cycles_give_no_growth": {"left_on_each_nm2": {"H*": 12, "I*": 7.2, "O*": 2.8, "C2*": 1.3}, "most_limiting_step": "CO* → CO(g), in the dose and purge of Mo(CO)6. Its barrier on the bare face is 1.91 eV. Made ten times faster both ways, it raises the growth a few cycles later from 0.11 to 0.49, the most of 7 tried that pile up no residue. Over the last 20 of 200 more cycles the mean growth is 0.4 with that haste, and 0.09 without."}}, "RPBE": {"°C": [100, 150, 200, 250, 300, 350, 400], "Mo in a cycle": [84, 1900, 2000, 880, 390, 240, 300], "Mo from the precursor alone, with no sink for its carbon": [84, 1900, 130, 87, 83, 51, 91], "Mo from the precursor alone, if its residues can form solids, and its carbon graphite, with no barrier": [88, 1900, 140, 45, 22, 12, 7.6], "still_changing_in_the_last_cycle": "200 and 250 to 375 °C", "C left in broken ligands by its first dose": [0.14, 2.7, 2.3, 3.9, 3.9, 3.6, 3.5]}, "rev-vdW-DF2, if every adsorbate crowds every other": {"50 to 100 °C": "no growth of Mo, with solid MoC favoured", "125 °C": "no growth of Mo", "150 to 175 °C": "unlimited growth, with solid MoI2 favoured", "200 to 250 °C": "unlimited growth, with solid C favoured", "275 to 300 °C": "unlimited growth, with solid C favoured; the precursor by itself deposits more if its residues can form Mo2C", "325 to 650 °C": "unlimited growth, with solid C favoured"}, "rev-vdW-DF2, if a metal atom can join or leave the film with one halogen, as at a kink": {"50 °C": "no growth of Mo, with solid C favoured", "75 to 125 °C": "no growth of Mo, with solid MoC favoured", "150 to 250 °C": "unlimited growth, with solid C favoured", "275 to 300 °C": "unlimited growth, with solid C favoured; the precursor by itself deposits more if its residues can form Mo2C", "325 to 650 °C": "unlimited growth, with solid C favoured"}}, "one_simulated_cycle": {"about": "Cycle 100 of rev-vdW-DF2's simulation at 150 °C, on each nm². Only the largest amounts are given.", "doses": [{"dose": "Mo(CO)6", "gases_given_off_less_taken_up": {"CO(g)": 4.7, "H2(g)": 1.1, "Mo(CO)6(g)": -0.81}, "left_after_its_purge": {"I*": 7.2, "O*": 7.0, "H*": 5.6, "C2*": 3.5}}, {"dose": "HI", "gases_given_off_less_taken_up": {"H2(g)": 0.95, "CO(g)": 0.12, "HI(g)": -0.041, "I2(g)": 0.02}, "left_after_its_purge": {"I*": 7.2, "O*": 7.0, "H*": 3.7, "C2*": 3.5}}, {"dose": "H2", "gases_given_off_less_taken_up": {"H2(g)": -2.0}, "left_after_its_purge": {"H*": 7.8, "I*": 7.2, "O*": 7.0, "C2*": 3.5}}]}, "simulated_window_up_to_400_°C": {"rev-vdW-DF2": "none", "r²SCAN+rVV10": "none", "optB88-vdW": "none", "RPBE": "none", "agreement": "No functional has one.", "rev-vdW-DF2, if every adsorbate crowds every other": "none", "rev-vdW-DF2, if a metal atom can join or leave the film with one halogen, as at a kink": "none"}}